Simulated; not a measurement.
{"property": "binding of a point defect to a dislocation", "host": "Si", "host_structure": "diamond-cubic", "dislocation": "perfect screw dislocation", "burgers_vector": "1/2⟨110⟩, 3.85 Å long", "line": "⟨110⟩", "form": "glide set, reconstructed with a double period, which in r²SCAN lies 0.08 eV/Å above the lowest form found", "defect": "interstitial Mg", "series": ["Interstitials at the perfect screw dislocation (glide set) in Si, by defect", "Interstitial Mg at the dislocations of Si, by dislocation", "Interstitial Mg at the perfect screw dislocation (glide set) in diamond-cubic elements, by host"], "definition": "The defect's energy in the perfect crystal less that at its best place found at the core, each over the same cell without it, so that a positive value means attraction. The defect is defined by the atoms added and removed, and may take any shape. The main value has the Fermi level at the middle of each method's own gap, and on each side the charge that HSE06 makes stable there, among those found. The cores' own bands keep their filling.", "cell": "A periodic cell of 576 atoms, 15.4 Å long along the line, has two straight dislocations of opposite sign. Each lies 19 Å from the nearest other, and the cell was strained to cancel its mean stress, except along the line. They were begun undissociated, and the cell is too small for widely split partials. One dislocation takes the defect.", "method": "Plane-wave PAW DFT in our DFT code, at 0 K, with no vibrations or spin–orbit coupling. Every run has a cutoff of 330 eV (the middle of its fade, and below the program's default for many elements) and Gaussian smearing of 0.01 eV. r²SCAN relaxed the structures, at its own lattice. The values in HSE06 and a dielectric-dependent r²SCAN hybrid (8.5% exact exchange, which is 1/ε∞ in r²SCAN) are single points on those. Each supercell's energy follows our DFT code's search for lower electronic states, magnetic ones included. The reference is a perfect supercell of 576 atoms with the same length along the line. Forces are under 0.02 eV/Å, at the k-point (¼, ¼, ¼). Charged cells have Kumagai and Oba's correction, with r²SCAN's static permittivity (a mean of 11.7), and the two cells are aligned by the potential at the atoms farthest from the cores. A charge counts only where our own test finds its carriers bound to the defect, and not spread through the cell or along a core. A carrier that only a hybrid's own relaxation would trap is missed.", "search": "At the core the learned potential PET-MAD made 96 relaxations, from unlike hollows and other places and from random leaps. At each charge of the main search another learned potential relaxed 74 starts. In 120 more in all, the interstitial had changed places with a near atom. DFT relaxed 11 structures: the lowest of those, and at other charges its own lowest. The perfect crystal was searched likewise, with 3 in DFT.", "known_errors": "This kind of calculation missed its small check against measurements. In Si, r²SCAN binds neutral O 44% and neutral B 90% more strongly than measured, and neutral Au 53% more weakly, though measurements average over sites. A weaker check of sites, mostly against images of nitride alloys, passed with 9 of 10: in eight cases in GaN, AlN and diamond (four from one experiment) r²SCAN puts the solute on the observed side of the core, as its size alone would, and in GaN it picks the dislocation that gathers more Al, but not the one that gathers more Mg. Binding energies in other hosts, and the charge levels, are unchecked. In 15 repeats, a cell with 1.8 times the atoms changed r²SCAN's binding by 0.025 eV (3%) on average, and by up to 0.08 eV (20%) for a charged dopant in GaAs. In 5, a longer line changed it by 0.016 eV (1%) on average. In 29 random cases, two searches from different seeds, one twice as wide and neither with exchanges of atoms, gave main values within 0.05 eV in 25. For a vacancy and an interstitial in SiC they differed by 0.6 and 0.7 eV (19 and 66%). In 6 cases the energy at some charge differed by over 0.1 eV, so the other charges and the levels are less sure. On 67 bindings in 14 semiconductors, r²SCAN in VASP differed by 0.024 eV (2%) on average, and at most by 0.18 eV (43%), for Cu in InP. That leaves out five in which VASP ended in another spin state, and those in which it gave no value. In 58 tests of r²SCAN, PBEsol and RPBE on small cells, these settings gave forces within 0.5% of those at 600 eV with the default cores.", "doubts": ["Some of these results are doubtful; see the notes after them."], "charge": {"at_the_core": 1, "in_the_perfect_crystal": 2}, "binding_energy_eV": {"r²SCAN": 1.25, "HSE06": 1.11, "dielectric-dependent r²SCAN hybrid": 1.18}, "agreement": "All find attraction. They span 0.14 eV, or 12% of their mean size.", "by_charge": {"+2": {"r²SCAN at the core": "10 Si at 2.71–3.12 Å, 0.0 μB", "r²SCAN in the perfect crystal": "10 Si at 2.50–2.78 Å, 0.0 μB", "binding_eV": {"r²SCAN": 1.06, "HSE06": 1.04}}, "+1": {"r²SCAN at the core": "10 Si at 2.72–3.15 Å, 1.0 μB", "r²SCAN in the perfect crystal": "10 Si at 2.50–2.78 Å, 0.9 μB", "binding_eV": {"r²SCAN": 1.44, "HSE06": 1.46}}, "0": {"r²SCAN at the core": "10 Si at 2.72–3.15 Å, 0.0 μB", "r²SCAN in the perfect crystal": "leaves electrons in a band"}, "−2": {"r²SCAN at the core": "leaves electrons in a band", "r²SCAN in the perfect crystal": "not calculated"}}, "charge_levels": {"about": "Transitions between the charges that count, in eV above the perfect crystal's valence edge, so with no shallow, hydrogen-like ones. HSE06 has only the charges that r²SCAN makes stable in or near its gap, at the core or in the crystal. The core's are given only within the window in which the clean core stays neutral, as judged by the clean array's bands and by opening a bond to trap two carriers.", "r²SCAN": {"crystal's_gap": 0.77, "in_the_perfect_crystal": {"+2/+1": 0.58}, "window": [0.21, 0.57], "at_the_core": {"+1/0": 0.39}, "binding_eV_with_the_Fermi_level_at_the_window's_ends": [1.07, 1.61]}, "HSE06": {"crystal's_gap": 1.15, "in_the_perfect_crystal": {"+2/+1": 0.92}, "window": [0.22, 0.95], "at_the_core": {"+2/+1": 0.51, "+1/0": 0.74}, "binding_eV_with_the_Fermi_level_at_the_window's_ends": [1.04, 1.67]}}, "by_place": {"about": "r²SCAN's binding at each unlike place that it relaxed, with the charge +2 there and in the perfect crystal.", "columns": ["x from the core's middle (Å)", "y", "the clean site's volume (% over the crystal's)", "nearest atoms", "binding (eV)"], "rows": [[-1.2, 0.8, 4.7, "10 Si at 2.71–3.12 Å", 1.06], [-3.3, -2.2, 2.1, "10 Si at 2.69–3.20 Å", 0.91], [0.2, 1.5, 3.4, "9 Si at 2.59–3.21 Å", 0.73], [2.7, 5.0, 1.2, "10 Si at 2.50–2.88 Å", 0.16], [-3.9, -1.9, 1.0, "10 Si at 2.48–3.00 Å", 0.09]]}, "structures_in_r²SCAN": {"about": "Of the main states. Atoms are given in Å from the guest, with z along the line, and at the core y normal to {111}. The crystal's nearest neighbours are 2.36 Å apart. An interstitial's clean site is the six nearest atoms of the clean cell. A Löwdin charge depends on its basis, and suits only a comparison of the two places.", "clean_core": {"period_ang": 7.7, "in_7.70_ang_of_line": {"rings_of_3_4_5_or_7_atoms": {"5": 4, "7": 8}, "atoms_without_their_four_usual_neighbours": {}}, "shortest_and_longest_bonds_ang": {"Si–Si": [2.29, 2.52]}, "least_and_greatest_bond_angle_deg": [92, 126]}, "at_the_core": {"ang_from_the_core's_middle": 1.3, "clean_site's_Voronoi_volume_percent_over_the_crystal's": 4.7, "electron's_potential_energy_at_the_clean_site_over_the_far_atoms'_eV": -0.14, "nearest_atoms": "10 Si at 2.72–3.15 Å", "host_atoms_that_moved_over_0.3_bonds": 0, "Lowdin_charge_e": 1.55, "moment_added_to_the_cell_muB": 1.0, "guest's_Hirshfeld_moment_muB": 0.03, "charge_correction_eV": 0.07, "atoms": ["Mg 0.00 0.00 0.00", "Si 0.48 2.02 1.75", "Si -1.73 -1.17 -1.75", "Si 1.95 -1.32 1.40", "Si 1.91 -1.40 -1.40", "Si 0.34 -0.27 -2.74", "Si 0.37 -0.23 2.75", "Si -2.81 -0.34 0.26", "Si -0.66 2.77 -0.26", "Si 0.44 2.05 -2.33", "Si -1.76 -1.14 2.34", "Si -2.90 2.02 -0.01", "Si 2.68 2.72 1.04", "Si -1.62 -3.47 -1.03"]}, "in_the_perfect_crystal": {"nearest_atoms": "10 Si at 2.50–2.78 Å", "host_atoms_that_moved_over_0.3_bonds": 0, "Lowdin_charge_e": 1.61, "moment_added_to_the_cell_muB": 0.0, "charge_correction_eV": 0.27, "atoms": ["Mg 0.00 0.00 0.00", "Si 1.18 -0.84 2.04", "Si 1.18 -0.84 -2.04", "Si 0.00 2.50 0.00", "Si -2.36 -0.84 0.00", "Si -2.27 1.60 0.00", "Si -1.13 -1.61 1.96", "Si 1.14 1.60 1.96", "Si 1.14 1.60 -1.96", "Si -1.13 -1.61 -1.96", "Si 2.27 -1.61 0.00"]}}, "notes_on_the_results": {"doubts": ["With the guest taken out again, the dislocation relaxed up to 0.46 eV below the clean cell in r²SCAN. In every method such a fall is taken off the binding of each state whose core has changed in that way, which the main one's hasn't. A state that is only about halfway there is unsure by the whole fall, and a level includes any difference between its two charges' falls.", "Our DFT code warned of gap_may_close in HSE06 and the dielectric-dependent r²SCAN hybrid.", "Our DFT code warned of replaced_spins in r²SCAN."]}, "run_times": ["r²SCAN relaxation of the host alone in the dipole's cell, with a search for lower electronic states, in our DFT code (576 atoms): 301 s on 32 vCPUs (AMD EPYC).", "a search of a defect's sites and shapes, with the learned potential PET-MAD, 2 runs (576 atoms): 344 to 616 s each on 16 vCPUs (AMD EPYC).", "r²SCAN relaxation of the defect in the dipole's cell, with a search for lower electronic states, in our DFT code, 11 runs (577 atoms): 26 to 80 s each on one H100.", "relaxations with a learned potential, and not DFT, 12 runs (577 atoms): 4 to 14 s each on one shared H100.", "r²SCAN relaxation of the host after the guest has left, in the dipole's cell, with a search for lower electronic states, in our DFT code (576 atoms): 25 s on one H100.", "HSE06 single point of the defect in the dipole's cell, with a search for lower electronic states, in our DFT code, 3 runs (577 atoms): 50 to 65 s each on one H100.", "HSE06 single point of the host alone in the dipole's cell, with a search for lower electronic states, in our DFT code (576 atoms): 44 s on one H200.", "r²SCAN relaxation of carriers that the clean core traps, in the dipole's cell, with a search for lower electronic states, in our DFT code, 2 runs (576 atoms): 362 to 719 s each on 32 vCPUs (AMD EPYC).", "dielectric-dependent r²SCAN hybrid single point of the defect in the dipole's cell, with a search for lower electronic states, in our DFT code (577 atoms): 75 s on one H100.", "dielectric-dependent r²SCAN hybrid single point of the host alone in the dipole's cell, with a search for lower electronic states, in our DFT code (576 atoms): 59 s on one H200.", "r²SCAN relaxation of the host alone in the perfect supercell, with a search for lower electronic states, in our DFT code (576 atoms): 321 s on 32 vCPUs (AMD EPYC).", "r²SCAN relaxation of the defect in the perfect supercell, with a search for lower electronic states, in our DFT code, 3 runs (577 atoms): 1,084 to 1,116 s each on 32 vCPUs (Intel Xeon).", "HSE06 single point of the defect in the perfect supercell, with a search for lower electronic states, in our DFT code, 2 runs (577 atoms): 45 to 48 s each on one H200.", "HSE06 single point of the host alone in the perfect supercell, with a search for lower electronic states, in our DFT code (576 atoms): 47 s on one H100.", "dielectric-dependent r²SCAN hybrid single point of the defect in the perfect supercell, with a search for lower electronic states, in our DFT code (577 atoms): 62 s on one H200.", "dielectric-dependent r²SCAN hybrid single point of the host alone in the perfect supercell, with a search for lower electronic states, in our DFT code (576 atoms): 56 s on one H200."]}